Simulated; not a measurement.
{"formula": "TaCr3Ga2C2", "space_group": "P3m1", "property": "orbital make-up of the electronic states", "method": {"name": "r²SCAN, with Löwdin's projections of the states", "program": "our DFT code", "known_error": "In our tests on 61 crystals, our DFT code and VASP agreed within 0.05 eV on a centre and 1 point on a share nine times in ten, but another choice of orbitals often changes a share by 10 to 60% of itself, and typically moves a centre by 0.1 eV, or by 0.3 for an early metal's d and 0.7 for a metal's p."}, "notes": ["Our DFT code projects the states on free atoms' orbitals, made orthogonal by Löwdin's method, and our own script averages over energy, so counts and shares are approximate.", "A shell's centre is the mean energy of the middle 80% of its filled states, over all its element's atoms, and its marks are the means around their 10% and 90% points. Its count includes its share of the bonds, so a formally empty shell has one too.", "Energies are from the Fermi level, and states are counted down to −17 eV. A shell may have gaps between its marks, so its centre is a mean and needn't be a level. Weight in a distant band can pull a mark far out, and the centre too.", "Densities of states are of both spins, and are converged to about 5%, except beside narrow peaks and in dips. Those at the Fermi level are averaged over about 0.1 eV, so beside a steep edge they take in its tail.", "The rest of the states lies in shells that aren't named, such as most elements' outer s, or in no orbital, as between the atoms. Most metals' empty p shells aren't projected on, so their neighbours' counts and shares take in part of that weight.", "These states are calculated without spin–orbit coupling, which would split Ta 5d.", "The remaining notes are on the crystal's structure and ground state.", "r²SCAN puts the magnetic metals Cr, Fe and Co too low in energy beside many of their compounds, so one that has been made can seem unstable, most of all where that element is among its competing phases.", "r²SCAN can give a metal moments that are too large, or that the real one lacks, and can choose the wrong order."], "caution": "The crystal's structure or ground state is in some doubt; see the notes after the results.", "structure": {"cell": {"a": 3.008, "c": 12.812}, "sites": [["Ta", "1a", 0, 0, 0], ["Cr", "1a", 0, 0, 0.3374], ["Cr", "1b", "1/3", "2/3", 0.4966], ["Cr", "1b", "1/3", "2/3", 0.8205], ["Ga", "1a", 0, 0, 0.6588], ["Ga", "1b", "1/3", "2/3", 0.1735], ["C", "1c", "2/3", "1/3", 0.4169], ["C", "1c", "2/3", "1/3", 0.8955]], "relaxed_in": "r²SCAN", "starting_structure": "a calculated one from the Open Quantum Materials Database"}, "values": {"filled_shells": {"Ta 5d": {"electrons_per_atom": 3.9, "centre_eV": -3.42, "lower_mark_eV": null, "upper_mark_eV": -0.7}, "Cr 3d": {"electrons_per_atom": 5.0, "centre_eV": -2.58, "lower_mark_eV": -6.2, "upper_mark_eV": -0.6}, "Ga 4s": {"electrons_per_atom": 1.2, "centre_eV": -6.43, "lower_mark_eV": -9.3, "upper_mark_eV": -2.9}, "Ga 4p": {"electrons_per_atom": 2.2, "centre_eV": -3.35, "lower_mark_eV": null, "upper_mark_eV": -1.0}, "C 2p": {"electrons_per_atom": 3.3, "centre_eV": -4.69, "lower_mark_eV": -6.4, "upper_mark_eV": -2.4}}, "states_at_the_fermi_level_per_eV_per_atom": 0.24, "mean_states_per_eV_per_atom_in_ranges_from_the_fermi_level": {"−1.5 to 0 eV": 0.55, "−0.3 to 0 eV": 0.39, "0 to 0.3 eV": 0.3, "0 to 1.5 eV": 0.47}, "shares_at_the_fermi_level_percent": {"Cr 3d": 51, "Ta 5d": 24, "Ga 4p": 13, "C 2p": 7, "Ga 4s": 1, "the rest": 4}, "states_at_the_fermi_level_per_eV_per_atom_of_its_element": {"Ta 5d": 0.46, "Cr 3d": 0.33, "Ga 4s": 0.013, "Ga 4p": 0.13, "C 2p": 0.068}}, "ground_state": {"method": "r²SCAN", "program": "our DFT code", "energy_above_hull_meV_per_atom": 49, "magnetic_order": "ferrimagnetic", "kind_of_order_is_decided_in_this_method": false}, "notes_on_the_results": {"notes": ["Part of Ta 5d lies far down, among the s bands, which pull its lower mark down to −8.5 eV, so that isn't given as a value.", "Part of Ga 4p lies far down, among the s bands, which pull its lower mark down to −8.0 eV, so that isn't given as a value.", "Within 1.5 eV of the Fermi level the density of states, per eV and atom and averaged over about 0.1 eV, is highest (0.97) at the lower end of that range. Within 1.5 eV of the Fermi level it is lowest (0.24) at the Fermi level.", "The remaining notes are on the crystal's structure and ground state.", "The magnetic order is undecided, since the lowest states are too close to rank with confidence."]}, "run_times": {"this_property": ["Our DFT code, r²SCAN single point with density of states (8 atoms, 588 k-points, 3,125-point k-mesh for the density of states, spin-polarised): 44 s on 16 vCPUs (AMD EPYC)."]}}